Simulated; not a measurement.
{"formula": "Rb7NbAs4", "space_group": "Pmn2_1", "property": "relaxed structure and formation energy", "method": {"name": "r²SCAN+rVV10", "program": "dft", "known_error": "On compounds with a large volume per atom in our tests, it missed measured formation enthalpies by 0.06 eV per atom and volumes by 1.7% on average. Its competing phases and elements may have used one too. Put on one zero, their energies agreed within 0.13 meV per atom in nine of ten, but about one magnetic run in fifty ended in another state."}, "notes": ["A learned potential took the relaxation's first steps, and DFT finished it. No distortion of lower symmetry was looked for, except any that an order of spins or orbitals brings, so the crystal may be unstable against one.", "The hull is built from a list of measured and predicted phases of these elements, in the same method. Most of those were relaxed by a learned potential and then loosely by DFT, which in a few left the potential's cell as it was.", "In our tests the cohesive energies of 22 transition metals missed by 0.4 eV per atom on average, and a compound carries its elements' errors in proportion.", "A label such as Rb1 counts that element's sites, in the structure's order.", "The formation energy is relative to bcc Rb, bcc Nb and grey As.", "Our list of phases has no other structure of this formula, so none was compared.", "The gap in r²SCAN+rVV10 is typically 20 to 30% too narrow, by our tests."], "structure": {"cell": {"a": 10.504, "b": 9.487, "c": 8.528}, "sites": [["Rb", "2a", 0, 0.0385, 0], ["Rb", "2a", 0, 0.3439, 0.2059], ["Rb", "2a", 0, 0.9107, 0.4694], ["Rb", "4b", 0.208, 0.5337, 0.4896], ["Rb", "4b", 0.2116, 0.1675, 0.6647], ["Nb", "2a", 0, 0.6787, 0.8676], ["As", "2a", 0, 0.423, 0.7921], ["As", "2a", 0, 0.6868, 0.1591], ["As", "4b", 0.199, 0.8068, 0.7747]], "relaxed_in": "r²SCAN+rVV10", "before_relaxation": {"source": "a measured one from the Crystallography Open Database", "space_group": "Pmn2_1", "cell": {"a": 10.592, "b": 9.528, "c": 8.604}, "sites": [["Rb", "2a", 0, 0.0383, 0], ["Rb", "2a", 0, 0.3434, 0.2049], ["Rb", "2a", 0, 0.9043, 0.4708], ["Rb", "4b", 0.2099, 0.5337, 0.4912], ["Rb", "4b", 0.2125, 0.1672, 0.6624], ["Nb", "2a", 0, 0.6778, 0.8674], ["As", "2a", 0, 0.4226, 0.7909], ["As", "2a", 0, 0.6859, 0.1571], ["As", "4b", 0.1981, 0.8057, 0.7747]]}}, "values": {"formation_energy_eV_per_atom": -0.599, "energy_above_hull_meV_per_atom": 0, "cohesive_energy_eV_per_atom": 2.67, "band_gap_eV": 1.32, "gap_is_direct": false, "least_direct_gap_eV": 1.35, "density_g_per_cm3": 3.87, "volume_Å3_per_atom": 35.41, "magnetic_order": "none", "dimensions_of_bonding": 3, "is_polar": true, "nearest_neighbours_Å": {"Nb–As": 2.49, "Rb–As": 3.28, "Rb–Rb": 3.39}, "neighbours": {"Rb1": "6 Rb (1 at 3.39 and 5 at 3.82 to 4.18 Å), 6 As (3 at 3.59 to 3.60 and 3 at 4.06 to 4.20 Å) and 1 Nb at 3.60 Å", "Rb2": "4 As (1 at 3.28, 2 at 3.52 and 1 at 3.61 Å) and 1 Rb at 3.39 Å [RbAs₄, with angles of 71, 104, 115 and 128°]", "Rb3": "3 As (1 at 3.39 and 2 at 3.48 Å), 7 Rb at 3.69 to 4.20 Å and 1 Nb at 4.05 Å", "Rb4": "6 As at 3.52 to 3.98 Å, 3 Rb (1 at 3.72, 1 at 3.76 and 1 at 3.78 Å) and 1 Nb at 3.81 Å", "Rb5": "4 As (1 at 3.33, 2 at 3.46 and 1 at 3.55 Å) and 4 Rb at 3.69 to 3.87 Å", "Nb": "4 As (1 at 2.49, 1 at 2.51 and 2 at 2.54 Å) and 1 Rb at 3.60 Å [NbAs₄ tetrahedron]", "As1": "1 Nb at 2.51 Å and 8 Rb (7 at 3.46 to 3.61 and 1 at 4.06 Å)", "As2": "1 Nb at 2.49 Å and 9 Rb at 3.28 to 3.98 Å", "As3": "1 Nb at 2.54 Å and 8 Rb at 3.46 to 4.20 Å"}, "lowest_mixture_of_other_formulas": [{"formula": "Rb9Nb2As6", "space_group": "Pc", "share_of_atoms": 0.708, "formation_energy_eV_per_atom": -0.623, "structure_is_by_analogy": true}, {"formula": "Rb3As", "space_group": "P6_3/mmc", "share_of_atoms": 0.238, "formation_energy_eV_per_atom": -0.417, "structure_is_from": "the Materials Project"}, {"formula": "Rb5As4", "space_group": "C2/m", "share_of_atoms": 0.054, "formation_energy_eV_per_atom": -0.565, "structure_is_by_analogy": true}], "energy_above_that_mixture_meV_per_atom": -28}, "measured": ["Measured at an unlisted temperature: a = 10.592 Å, b = 9.528 Å and c = 8.604 Å (Nuss et al., Zeitschrift für anorganische und allgemeine Chemie 622, 1854, 1996; COD 1536163). The relaxed volume is 2.1% smaller. In the measured cell, the relaxed fractional coordinates put every atom within 0.07 Å of its measured place.", "Measured: band gap 1.8 eV.", "Measured: volume 36.18 Å³/atom (diffraction)."], "notes_on_the_results": {"notes": ["No moments survive from a start with parallel spins.", "The band gap is indirect, from the zone-boundary point k = (0, 0.5, 0) to Γ. The least direct gap lies at a point near k = (0, 0.5, 0.1). Here k is in the reciprocal axes of the conventional cell."]}, "run_times": {"relaxation_and_ground_state": ["r²SCAN+rVV10 single point (24 atoms, 3×3×3 k-mesh, spin-polarised): 57 s on 4 vCPUs (AMD EPYC 9R45).", "r²SCAN+rVV10 relaxation, 2 runs (24 atoms): 54 s (54 k-points, 2 steps) and 1.7 min (3×3×3 k-mesh, 6 steps) on 4 vCPUs (Intel Xeon 6975P-C).", "r²SCAN+rVV10 single point with band energies (24 atoms, 3×3×3 k-mesh, bands at 48 k-points): 4 s on one H100 GPU.", "r²SCAN+rVV10 single point with band energies, 2 runs (24 atoms, 3×3×3 k-mesh): 32 s (bands at 7 k-points) and 99 s (bands at 16 k-points) on 4 vCPUs (Intel Xeon).", "Together these used 23 vCPU-minutes and 4 s of an H100."]}}